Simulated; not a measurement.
{"formula": "Sc2Co5SiB2", "space_group": "P4/mbm", "property": "orbital make-up of the electronic states", "method": {"name": "r²SCAN, with Löwdin's projections of the states", "program": "our DFT code", "known_error": "In our tests on 61 crystals, our DFT code and VASP agreed within 0.05 eV on a centre and 1 point on a share nine times in ten, but another choice of orbitals often changes a share by 10 to 60% of itself, and typically moves a centre by 0.1 eV, or by 0.3 for an early metal's d and 0.7 for a metal's p."}, "notes": ["Our DFT code projects the states on free atoms' orbitals, made orthogonal by Löwdin's method, and our own script averages over energy, so counts and shares are approximate.", "A shell's centre is the mean energy of the middle 80% of its filled states, over all its element's atoms, and its marks are the means around their 10% and 90% points. Its count includes its share of the bonds, so a formally empty shell has one too.", "Energies are from the Fermi level, and states are counted down to −12 eV, or −17 for Sc 3d, Si 3p and B 2p. A shell may have gaps between its marks, so its centre is a mean and needn't be a level. Weight in a distant band can pull a mark far out, and the centre too.", "Densities of states are of both spins, and are converged to about 5%, except beside narrow peaks and in dips. Those at the Fermi level are averaged over about 0.1 eV, so beside a steep edge they take in its tail.", "The rest of the states lies in shells that aren't named, such as most elements' outer s, or in no orbital, as between the atoms. Most metals' empty p shells aren't projected on, so their neighbours' counts and shares take in part of that weight.", "The d shell of Sc is wide enough to take in part of the neighbours' states, so its weight in the filled states and at the Fermi level can be too high."], "caution": "The crystal's structure or ground state is in some doubt; see the notes after the results.", "values": {"filled_shells": {"Sc 3d": {"electrons_per_atom": 2.0, "centre_eV": -2.73, "lower_mark_eV": -6.5, "upper_mark_eV": -0.8}, "Co 3d": {"electrons_per_atom": 7.9, "centre_eV": -2.21, "lower_mark_eV": -4.3, "upper_mark_eV": -1.0}, "Si 3p": {"electrons_per_atom": 3.0, "centre_eV": -4.35, "lower_mark_eV": -7.4, "upper_mark_eV": -1.9}, "B 2p": {"electrons_per_atom": 2.7, "centre_eV": -4.24, "lower_mark_eV": -6.6, "upper_mark_eV": -1.8}}, "states_at_the_fermi_level_per_eV_per_atom": 0.25, "mean_states_per_eV_per_atom_in_ranges_from_the_fermi_level": {"−1.5 to 0 eV": 0.94, "−0.3 to 0 eV": 0.28, "0 to 0.3 eV": 0.19, "0 to 1.5 eV": 0.55}, "shares_at_the_fermi_level_percent": {"Co 3d": 65, "Sc 3d": 12, "B 2p": 7, "Si 3p": 5, "the rest": 12}, "states_at_the_fermi_level_per_eV_per_atom_of_its_element": {"Sc 3d": 0.14, "Co 3d": 0.32, "Si 3p": 0.12, "B 2p": 0.085}}, "structure": {"cell": {"a": 8.634, "c": 2.883}, "sites": [["Sc", "4g", 0.176, 0.676, 0], ["Co", "2c", 0, 0.5, 0.5], ["Co", "8j", 0.0682, 0.2164, 0.5], ["Si", "2a", 0, 0, 0], ["B", "4g", 0.3788, 0.8788, 0]], "relaxed_in": "r²SCAN", "starting_structure": "a calculated one from the Alexandria database"}, "ground_state": {"method": "r²SCAN", "program": "our DFT code", "energy_above_hull_meV_per_atom": 0, "magnetic_order": "ferromagnetic", "kind_of_order_is_decided_in_this_method": false}, "notes_on_the_results": {"notes": ["Within 1.5 eV of the Fermi level the density of states, per eV and atom and averaged over about 0.1 eV, is highest (2.13) at the lower end of that range. Within 1.5 eV of the Fermi level it is lowest (0.18) at +0.15 eV.", "The remaining notes are on the crystal's structure and ground state.", "The magnetic order is undecided, since the lowest states are too close to rank with confidence. DFT often gives a metal weak moments that the real one lacks, so this one's may not be real."]}, "run_times": {"this_property": ["Our DFT code, r²SCAN single point with density of states (20 atoms, 192 k-points, 1,472-point k-mesh for the density of states, spin-polarised): 1.8 min on 16 vCPUs (AMD EPYC)."]}}